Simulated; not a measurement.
{"formula": "CoRhPt2", "space_group": "Cmmm", "property": "plasma frequency and Fermi velocity", "method": {"name": "r²SCAN", "program": "The DFT code and BoltzTraP2 26.3.1", "known_error": "In our tests on 28 metals, its plasma frequencies missed the measured ones by 13% in the median and were mostly too high, most of all in the magnets Fe and FeSn, at 1.7 and 2.6 times the measured."}, "notes": ["BoltzTraP2 interpolated the bands from 1458 irreducible k-points. The sums over the Fermi surface are at 300 K, without spin–orbit coupling. The plasma frequency is Drude's, unscreened. All electrons are taken to have one mean free path λ, which isn't calculated. Correlations that make electrons heavier are left out.", "These are the figures of the magnetic order that is given, and can change much with that order.", "The remaining notes are on the crystal's structure and ground state.", "r²SCAN puts the magnetic metals Cr, Fe and Co too low in energy beside many of their compounds, so one that has been made can seem unstable, most of all where that element is among its competing phases.", "r²SCAN can give a metal moments that are too large, or that the real one lacks, and can choose the wrong order."], "structure": {"cell": {"a": 5.388, "b": 7.7, "c": 2.705}, "sites": [["Co", "2a", 0, 0, 0], ["Rh", "2b", 0.5, 0, 0], ["Pt", "4f", 0.25, 0.25, 0.5]], "relaxed_in": "r²SCAN", "starting_structure": "a calculated one from the Alexandria database"}, "values": {"plasma_frequency_eV": 6.91, "rms_fermi_velocity_1e5_m_per_s": 5.28, "resistivity_times_mean_free_path_1e-16_ohm_m2": 5.94, "lowest_plasma_frequency_eV": 6.4, "highest_plasma_frequency_eV": 7.5, "resistivity_times_mean_free_path_along_best_axis_1e-16_ohm_m2": 5.17, "resistivity_times_mean_free_path_along_worst_axis_1e-16_ohm_m2": 6.88, "spin_polarisation_of_current_percent": 13}, "ground_state": {"method": "r²SCAN", "program": "dft", "energy_above_hull_meV_per_atom": 8, "magnetic_order": "ferromagnetic"}, "notes_on_the_results": {"notes": ["The plasma frequency is 7.50 eV along c, 6.77 along a and 6.40 along b, with a root mean square of 6.91.", "The resistivity times λ is 5.17 × 10⁻¹⁶ Ω m² along c, 6.02 along a and 6.88 along b, with a harmonic mean of 5.94.", "The mean plasma frequency is 5.20 eV for the majority spin and 4.55 eV for the minority spin, which add in squares. In these sums the two spins have 0.37 and 0.54 states per eV and atom, with root-mean-square velocities of 6.23 and 4.52 × 10⁵ m/s. With one relaxation time, the current's spin polarisation is 13%, in favour of the majority spin."]}, "run_times": {"this_property": ["r²SCAN single point with band energies, 6 runs (4 atoms, 4,080 k-points, spin-polarised): from 18 s (bands at 320 k-points) to 25 s (bands at 729 k-points) on 16 vCPUs (AMD EPYC), summing to 2.2 min.", "BoltzTraP2, band interpolation and Boltzmann transport, 3 runs (4 atoms): from 37 s (20 bands, 1,458 irreducible k-points) to 39 s (18 bands, 230 irreducible k-points) on 4 vCPUs (AMD EPYC), summing to 1.9 min.", "Together these used 43 vCPU-minutes."]}}